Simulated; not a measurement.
{"formula": "MnGe2O6", "space_group": "C2/c", "property": "refractive index and optical absorption", "method": {"name": "r²SCAN+U by independent particles, moved to HSE06's gap, without excitons, local fields, phonons or spin–orbit coupling", "program": "dft", "known_error": "We have no test on magnets, and in our tests on 54 other crystals with direct gaps over 1.2 eV, it missed the refractive index measured below the gap by 3% on average."}, "notes": ["In a magnet one shift for all transitions is crude, and those within an ion's own shell, which colour many such crystals, are missing.", "The onsets share the error of HSE06's gap. In our tests on 44 magnetic insulators of 3d metals, HSE06 missed the measured gap, mostly an edge of absorption, by 0.7 eV on average, and was usually too wide.", "The remaining notes are on the crystal's structure and ground state.", "In our tests on oxides, the gap in r²SCAN with a U missed measured ones by 0.5 eV on average, and was about as often too wide as too narrow.", "r²SCAN+U can choose the wrong magnetic order, or give one to a crystal that really has none."], "caution": "The crystal's structure or ground state is in some doubt; see the notes after the results.", "values": {"refractive_index_at_long_wavelengths": 2.03, "electronic_permittivity": 4.11, "refractive_index_at_589_nm": 2.11, "refractive_index_at_589_nm_by_polarisation": {"along b": 2.09, "nearly perpendicular to the ab plane": 2.11, "at 7° from a": 2.13}, "birefringence_at_long_wavelengths": 0.038, "birefringence_at_589_nm": 0.04, "abbe_number": 15, "onset_of_direct_absorption_at_1_per_μm_eV": 3.42, "onset_above_band_gap_eV": 0.1, "onset_of_direct_absorption_at_10_per_μm_eV": 3.7, "direct_absorption_at_589_nm_per_μm": 0, "efficiency_of_an_ideal_solar_cell_0.5_μm_thick_by_direct_absorption_percent": 1.7}, "structure": {"cell": {"a": 9.773, "b": 8.612, "c": 5.468, "beta": 110.9}, "sites": [["Mn", "4e", 0, 0.0864, 0.25], ["Ge", "8f", 0.2022, 0.4066, 0.2599], ["O", "8f", 0.1022, 0.0793, 0.6276], ["O", "8f", 0.1331, 0.4743, 0.9418], ["O", "8f", 0.1465, 0.2139, 0.2416]], "relaxed_in": "r²SCAN+U (U = 1.7 eV on Mn)", "starting_structure": "a calculated one from the Alexandria database"}, "ground_state": {"method": "r²SCAN+U", "program": "dft", "energy_above_hull_meV_per_atom": 122, "magnetic_order": "antiferromagnetic"}, "notes_on_the_results": {"notes": ["Every transition is moved up by 1.24 eV, which makes the least direct gap 3.32 eV, as in HSE06. That is also its band gap, to within 0.02 eV.", "The transition across r²SCAN+U's least direct gap is weak: its Kane energy 2|p|²/m is 0.02 eV, as a mean over polarisations. The first transition at that point whose mean Kane energy is 1 eV or more lies 1.58 eV higher.", "Some polarisation reaches 1 per μm at 3.38 eV, and at 3.53 eV all of them do, a spread of 0.15 eV. The first polarisation lies at 54° from c and the last at 4° from a, 61° apart.", "Up to 10 eV, the mean ε₂, smoothed by 0.1 eV, has a peak of 4.6 at 5.1 eV.", "The remaining notes are on the crystal's structure and ground state.", "Another structure of this formula, one from Alexandria in space group P4_2/mnm, lies 122 meV per atom below the crystal.", "In rougher runs, whose k-points may differ, another magnetic order lies only 1.2 meV per Mn above the one that is given, and has a gap in r²SCAN+U that is about 0.3 eV narrower."]}, "run_times": {"this_property": ["HSE06 single point with band energies (36 atoms, 20 k-points, bands at 8 k-points, spin-polarised): 71 s on 16 vCPUs (AMD EPYC).", "r²SCAN+U single point with independent-particle optics (36 atoms, 112 k-points, 276 bands, k·p interpolation between the k-points, spin-polarised): 2.5 min on 16 vCPUs (AMD EPYC).", "r²SCAN+U single point with independent-particle optics (36 atoms, 112 k-points, 1 k-point for the optics, 69 empty bands, spin-polarised): 43 s on 16 vCPUs (AMD EPYC).", "Together these used 71 vCPU-minutes."]}}